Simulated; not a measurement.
{"formula": "Fe2O3", "space_group": "R-3c", "property": "refractive index and optical absorption", "method": {"name": "r²SCAN+U by independent particles, moved to HSE06's gap, without excitons, local fields, phonons or spin–orbit coupling", "program": "dft", "known_error": "We have no test on magnets, and in our tests on 54 other crystals with direct gaps over 1.2 eV, it missed the refractive index measured below the gap by 3% on average."}, "notes": ["In a magnet one shift for all transitions is crude, and those within an ion's own shell, which colour many such crystals, are missing.", "The onsets share the error of HSE06's gap. In our tests on 44 magnetic insulators of 3d metals, HSE06 missed the measured gap, mostly an edge of absorption, by 0.7 eV on average, and was usually too wide.", "Coordinates of k are in the reciprocal axes of the conventional cell.", "The remaining notes are on the crystal's structure and ground state.", "In our tests on oxides, the gap in r²SCAN with a U missed measured ones by 0.5 eV on average, and was about as often too wide as too narrow.", "r²SCAN+U can choose the wrong magnetic order, or give one to a crystal that really has none."], "structure": {"cell": {"a": 5.048, "c": 13.784}, "sites": [["Fe", "12c", 0, 0, 0.145], ["O", "18e", 0.3055, 0, 0.25]], "relaxed_in": "r²SCAN+U (U = 2.5 eV on Fe)", "starting_structure": "a measured one from the Crystallography Open Database"}, "values": {"refractive_index_at_long_wavelengths": 2.36, "electronic_permittivity": 5.58, "refractive_index_at_589_nm": 2.51, "refractive_index_at_589_nm_by_polarisation": {"across c": 2.56, "along c": 2.4}, "birefringence_at_long_wavelengths": 0.126, "birefringence_at_589_nm": 0.159, "abbe_number": 12, "onset_of_direct_absorption_at_1_per_μm_eV": 3.44, "onset_above_band_gap_eV": 0.02, "onset_of_direct_absorption_at_10_per_μm_eV": 3.57, "direct_absorption_at_589_nm_per_μm": 0, "efficiency_of_an_ideal_solar_cell_0.5_μm_thick_by_direct_absorption_percent": 1.5}, "measured": ["The measured optical gap is about 2.15 eV, at room temperature, from the reflectance spectrum, on a powder, taken here to be of the form with space group R-3c (Rettie et al., Journal of Materials Chemistry C, 2016).", "A measured optical gap includes the effect of vibrations, which usually narrow it, by as much as 1 eV in the widest gaps. The exciton's binding lowers it too, and only some calculations include that. It can lie above a calculated one where the gap is indirect or forbidden, or where it is read from a Tauc plot, which depends on the kind of transition that is assumed.", "Measured: electronic permittivity 7 (single crystal, in the basal plane, infrared reflectivity).", "Measured: electronic permittivity 7 (α, in the basal plane, 298 K, infrared-active phonon modes).", "Measured: electronic permittivity 6.7 (α, along c, 298 K, infrared-active phonon modes).", "Measured: refractive index 3 (haematite, at 589 nm, mean value).", "Measured: refractive index 3.042 (hematite, single crystal, in the basal plane).", "Measured: refractive index 2.94 (hematite, single crystal, at 589 nm, along c, relative to air).", "Measured: refractive index 3 (approximate).", "Measured: refractive index 3.042 (hematite, single crystal, at 656 nm, in the basal plane, relative to air).", "Measured: refractive index 2.94 (hematite, single crystal, at 589 nm, along c, 298 K).", "Measured: refractive index 3.22 (hematite, at 589 nm).", "Measured: refractive index 3.22 (hematite, single crystal, at 589 nm, in the basal plane, 298 K).", "Measured: refractive index 2.78 (at 671 nm, along c).", "Measured: size of the birefringence 0.28 (hematite, at 589 nm, uniaxial negative).", "Measured: size of the birefringence 0.28 (hematite, at 589 nm, approximate)."], "ground_state": {"method": "r²SCAN+U", "program": "dft", "energy_above_hull_meV_per_atom": 0, "magnetic_order": "antiferromagnetic"}, "notes_on_the_results": {"notes": ["Every transition is moved up by 0.97 eV, which makes the least direct gap 3.43 eV, as in HSE06. That is also its band gap, to within 0.02 eV.", "The transition across r²SCAN+U's least direct gap, at a point near k = (0.16, 0.4, 0.09), is weak: its Kane energy 2|p|²/m is 0.05 eV, as a mean over polarisations (0.05 across c and 0.04 along c). No transition at that point up to 3.0 eV higher has a mean Kane energy of 1 eV.", "The polarisations' onsets lie close together: their spread, from where one reaches 1 per μm to where all do, is 0.01 eV.", "Up to 10 eV, the mean ε₂, smoothed, has peaks of 7.0 at 4.3 eV and 7.7 at 5.7 eV."]}, "run_times": {"this_property": ["HSE06 single point with band energies (10 atoms, 4×4×4 k-mesh, bands at 3 k-points, spin-polarised): 45 s on 16 vCPUs (Intel Xeon).", "r²SCAN+U single point with independent-particle optics, 2 runs (10 atoms, 432 k-points, spin-polarised): 24 s (1 k-point for the optics, 34 empty bands) and 1.7 min (46 empty bands) on 16 vCPUs.", "Together these used 46 vCPU-minutes."]}}